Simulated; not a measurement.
{"series": "A molecule parts over two of the surface's atoms (the etchant: HBr; the proton's relay: none; the earlier steps: 3 × HBr on one cation; the atoms to which its halves are drawn: a cation and O)", "what_changes": "the surface and its site", "about": "These values are gathered from the members' own records, and the series may have further members that aren't given here. A pair of members is compared in the methods that have both. The methods disagree on it if two put it in opposite orders, each by more than any stated margin, and it's otherwise too close to tell if one is within that margin. Signs are counted likewise. A percentage is null where the mean size is within the margin. Agreement between methods doesn't show that they're right.", "quantities": [{"quantity": "the adsorption energy, in eV", "methods_and_checks": ["Plane-wave PAW DFT on slabs in the DFT code, with no zero-point terms. A learned potential proposed the structures, r²SCAN+rVV10 converged them, and any other method is a single point on those. This sort of step hasn't been checked against measurements. Where 17 saddles from the same search were set against experiments, mostly for small molecules on silicon and metals, r²SCAN+rVV10's energy from the gas was off by 0.38 eV on average (70% of their mean size), and too low in 16. RPBE has no dispersion term, so can put a state that dispersion binds, as it does a large adsorbed molecule, far too high. The methods' agreement is therefore also counted without it."], "members": [{"member": "bare amorphous HfO₂; Hf and O", "note": "Its own record lists a doubt. Its path starts with one bond already parted, for which no saddle was located. Its path also pulls a cation from its site. Its path starts after some of the surface's atoms have changed their bonds, whose barrier wasn't calculated. It's at Hf84, which its earlier steps chose, so other members may be at other sites of the glass. In its path's product the new halogen lies nearer to a second cation, Hf48.", "HSE06-D3(BJ)": -0.35, "rev-vdW-DF2": -0.24, "RPBE": 0.12, "ωB97M-V": -0.29}, {"member": "bare anatase TiO₂(001); Ti and O", "note": "Its own record lists a doubt. Its path starts after some of the surface's atoms have changed their bonds, whose barrier wasn't calculated. On its path the gas has already split at other atoms by intermediate 2, at -1.07 eV in r²SCAN+rVV10, and the way on to the named cation is uphill. In its path's product the new halogen lies nearer to a second cation, Ti96.", "HSE06-D3(BJ)": -0.66, "rev-vdW-DF2": -0.52, "RPBE": -0.08, "ωB97M-V": -0.6}]}]}